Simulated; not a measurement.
{"series": "Adsorption of OHx on a free sheet of graphene, beyond DFT", "what_changes": "the number of H", "about": "These values are gathered from the members' own records, and the series may have further members that aren't given here. A pair of members is compared in the methods that have both. The methods disagree on it if two put it in opposite orders, each by more than any stated margin, and it's otherwise too close to tell if one is within that margin. Signs are counted likewise. A percentage is null where the mean size is within the margin. Agreement between methods doesn't show that they're right.", "quantities": [{"quantity": "adsorption energy, in eV", "methods_and_checks": ["Plane-wave PAW DFT, with one adsorbate in a periodic slab's cell. A learned potential proposed the poses, r²SCAN+rVV10 relaxed the best, and the other functionals took its lowest structure, which they relaxed again on metals and left as it was elsewhere, so another form may be lower in them. Each value is for the lowest structure found in which the adsorbate stays whole, counted from the clean slab and the free adsorbate, and is negative for binding. A member that reacted in every start, or in effect in its lowest structure, is missing. Reactions weren't searched for and no barrier was calculated, so a member with no remark on a lower product may be only metastable too. Members can also differ in their cell, as each one's coverage shows, and unlike surfaces in their slab's thickness and in how fully they're ended. The methods beyond DFT are single points on r²SCAN+rVV10's structures. The RPA takes the whole slab and PBEsol's orbitals, and rSE adds renormalised single excitations. A CCSD(T)-corrected value is RPA+rSE's on the slab, or failing that r²SCAN+rVV10's, plus CCSD(T)'s difference from it on a capped cluster."], "members": [{"member": "O", "note": "0.8 per nm²; O bonded to the surface's C at 1.45 Å; in r²SCAN+rVV10 its class is unchecked against measurements; in RPA its class is unchecked against measurements; a value beyond DFT has a doubt", "RPA": -1.27, "r²SCAN+rVV10": -1.77, "rev-vdW-DF2": -2.14, "RPBE-D3": -1.78}, {"member": "H2O", "note": "0.8 per nm²; no bond to the surface; in RPA its class passed our check against measurements", "RPA": -0.09, "r²SCAN+rVV10": -0.13, "rev-vdW-DF2": -0.11, "RPBE-D3": -0.13}], "agreement": {"margin": 0.05, "all methods": {"on_each_member's_sign": {"agree": 2, "disagree": 0}, "on_each_pair's_order": {"agree": 1, "disagree": 0}}, "r²SCAN+rVV10 against RPA": {"on_each_member's_sign": {"agree": 2, "disagree": 0}, "on_each_pair's_order": {"agree": 1, "disagree": 0}, "mean_difference": -0.27, "mean_absolute_difference_as_percent_of_the_mean_size": 39.7, "mean_absolute_difference_in_changes_between_members_as_percent_of_their_mean_size": 39.0}, "rev-vdW-DF2 against RPA": {"on_each_member's_sign": {"agree": 2, "disagree": 0}, "on_each_pair's_order": {"agree": 1, "disagree": 0}, "mean_difference": -0.445, "mean_absolute_difference_as_percent_of_the_mean_size": 65.4, "mean_absolute_difference_in_changes_between_members_as_percent_of_their_mean_size": 72.0}, "RPBE-D3 against RPA": {"on_each_member's_sign": {"agree": 2, "disagree": 0}, "on_each_pair's_order": {"agree": 1, "disagree": 0}, "mean_difference": -0.275, "mean_absolute_difference_as_percent_of_the_mean_size": 40.4, "mean_absolute_difference_in_changes_between_members_as_percent_of_their_mean_size": 39.8}}}]}